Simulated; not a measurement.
{"series": "The Σ51 (551)[1-10] symmetric tilt boundary in rock salt crystals", "what_changes": "the crystal", "about": "These values are gathered from the members' own records, and the series may have further members that aren't given here. A pair of members is compared in the methods that have both. The methods disagree on it if two put it in opposite orders, each by more than any stated margin, and it's otherwise too close to tell if one is within that margin. Signs are counted likewise. A percentage is null where the mean size is within the margin. Agreement between methods doesn't show that they're right.", "quantities": [{"quantity": "the boundary's energy, in J/m²", "methods_and_checks": [{"for": ["HfN", "TaC", "TiC", "TiN", "ZrN"], "about": "DFT at 0 K in the DFT code, on the lowest form that a search with potentials found, but for any that was set aside. r²SCAN relaxed it, and PBEsol and RPBE are single points, scaled to their own bulk volumes. The boundary has the crystal's own composition. The parted faces keep the boundary's repeat, or a small multiple of it, with no larger reconstruction, and may keep part of the boundary. A larger repeat or a further search may find a weaker cut. Our energies of conducting compounds' boundaries have no lab check, as we found no usable measurement."}, {"for": ["MgO"], "about": "DFT at 0 K in the DFT code, on the lowest form that a search with potentials found, but for any that was set aside. r²SCAN relaxed it, and HSE06 and PBEsol are single points, scaled to their own bulk volumes. The boundary has the crystal's own composition. The parted faces keep the boundary's repeat, with no larger reconstruction, and may keep part of the boundary. A larger repeat or a further search may find a weaker cut. Too few measurements could be compared to pass or fail our energies of oxides' boundaries. The mean error of r²SCAN was 0.83 J/m² for 2 loosely measured polycrystals, MgO and Al₂O₃ (45% of their size). Two or three ordered boundaries stood for each."}], "members": [{"member": "HfN", "note": "Few or none of the search's random starts led straight to this form, so a lower one may well exist.", "r²SCAN": 1.789, "PBEsol": 2.105, "RPBE": 1.572}, {"member": "MgO", "note": "Few or none of the search's random starts led straight to this form, so a lower one may well exist.", "r²SCAN": 1.924, "HSE06": 1.891, "PBEsol": 1.8}, {"member": "TaC", "note": "With all its atoms free, an earlier cleaved cell's thin grains or its second boundary changed. So the half of this one around that boundary was held, which can leave the work a few per cent high.", "r²SCAN": 1.937, "PBEsol": 1.95, "RPBE": 1.765}, {"member": "TiC", "r²SCAN": 1.848, "PBEsol": 1.871, "RPBE": 1.59}, {"member": "TiN", "r²SCAN": 2.156, "PBEsol": 2.19, "RPBE": 1.855}, {"member": "ZrN", "r²SCAN": 1.969, "PBEsol": 2.116, "RPBE": 1.781}], "agreement": {"margin": 0.02, "all methods": {"on_each_member's_sign": {"agree": 6, "disagree": 0}, "on_each_pair's_order": {"agree": 8, "disagree": 4, "too_close_to_tell": 3}}, "PBEsol against r²SCAN": {"on_each_member's_sign": {"agree": 6, "disagree": 0}, "on_each_pair's_order": {"agree": 9, "disagree": 4, "too_close_to_tell": 2}, "mean_difference": 0.0682, "mean_absolute_difference_as_percent_of_the_mean_size": 5.7, "mean_absolute_difference_in_changes_between_members_as_percent_of_their_mean_size": 118.2}, "RPBE against r²SCAN": {"on_each_member's_sign": {"agree": 5, "disagree": 0}, "on_each_pair's_order": {"agree": 8, "disagree": 0, "too_close_to_tell": 2}, "mean_difference": -0.227, "mean_absolute_difference_as_percent_of_the_mean_size": 11.7, "mean_absolute_difference_in_changes_between_members_as_percent_of_their_mean_size": 38.4}}}, {"quantity": "the work of separation, in J/m²", "methods_and_checks": [{"for": ["HfN", "TaC", "TiC", "TiN", "ZrN"], "about": "DFT at 0 K in the DFT code, on the lowest form that a search with potentials found, but for any that was set aside. r²SCAN relaxed it, and PBEsol and RPBE are single points, scaled to their own bulk volumes. The boundary has the crystal's own composition. The parted faces keep the boundary's repeat, or a small multiple of it, with no larger reconstruction, and may keep part of the boundary. A larger repeat or a further search may find a weaker cut. Our energies of conducting compounds' boundaries have no lab check, as we found no usable measurement."}, {"for": ["MgO"], "about": "DFT at 0 K in the DFT code, on the lowest form that a search with potentials found, but for any that was set aside. r²SCAN relaxed it, and HSE06 and PBEsol are single points, scaled to their own bulk volumes. The boundary has the crystal's own composition. The parted faces keep the boundary's repeat, with no larger reconstruction, and may keep part of the boundary. A larger repeat or a further search may find a weaker cut. Too few measurements could be compared to pass or fail our energies of oxides' boundaries. The mean error of r²SCAN was 0.83 J/m² for 2 loosely measured polycrystals, MgO and Al₂O₃ (45% of their size). Two or three ordered boundaries stood for each."}], "members": [{"member": "HfN", "note": "Few or none of the search's random starts led straight to this form, so a lower one may well exist.", "r²SCAN": 2.97, "PBEsol": 3.11, "RPBE": 2.26}, {"member": "MgO", "note": "Few or none of the search's random starts led straight to this form, so a lower one may well exist.", "r²SCAN": 2.25, "HSE06": 2.0, "PBEsol": 2.12}, {"member": "TaC", "note": "With all its atoms free, an earlier cleaved cell's thin grains or its second boundary changed. So the half of this one around that boundary was held, which can leave the work a few per cent high.", "r²SCAN": 3.83, "PBEsol": 4.18, "RPBE": 3.1}, {"member": "TiC", "r²SCAN": 3.92, "PBEsol": 4.17, "RPBE": 3.14}, {"member": "TiN", "r²SCAN": 2.57, "PBEsol": 2.69, "RPBE": 1.58}, {"member": "ZrN", "r²SCAN": 2.82, "PBEsol": 3.03, "RPBE": 2.11}], "agreement": {"margin": 0.04, "all methods": {"on_each_member's_sign": {"agree": 6, "disagree": 0}, "on_each_pair's_order": {"agree": 14, "disagree": 0, "too_close_to_tell": 1}}, "PBEsol against r²SCAN": {"on_each_member's_sign": {"agree": 6, "disagree": 0}, "on_each_pair's_order": {"agree": 14, "disagree": 0, "too_close_to_tell": 1}, "mean_difference": 0.157, "mean_absolute_difference_as_percent_of_the_mean_size": 6.5, "mean_absolute_difference_in_changes_between_members_as_percent_of_their_mean_size": 23.3}, "RPBE against r²SCAN": {"on_each_member's_sign": {"agree": 5, "disagree": 0}, "on_each_pair's_order": {"agree": 9, "disagree": 0, "too_close_to_tell": 1}, "mean_difference": -0.784, "mean_absolute_difference_as_percent_of_the_mean_size": 24.3, "mean_absolute_difference_in_changes_between_members_as_percent_of_their_mean_size": 17.0}}}, {"quantity": "the excess volume, in Å³/Å²", "methods_and_checks": [{"for": ["HfN", "TaC", "TiC", "TiN", "ZrN"], "about": "DFT at 0 K in the DFT code, on the lowest form that a search with potentials found, but for any that was set aside. r²SCAN relaxed it, and PBEsol and RPBE are single points, scaled to their own bulk volumes. The boundary has the crystal's own composition. The parted faces keep the boundary's repeat, or a small multiple of it, with no larger reconstruction, and may keep part of the boundary. A larger repeat or a further search may find a weaker cut. Our energies of conducting compounds' boundaries have no lab check, as we found no usable measurement."}, {"for": ["MgO"], "about": "DFT at 0 K in the DFT code, on the lowest form that a search with potentials found, but for any that was set aside. r²SCAN relaxed it, and HSE06 and PBEsol are single points, scaled to their own bulk volumes. The boundary has the crystal's own composition. The parted faces keep the boundary's repeat, with no larger reconstruction, and may keep part of the boundary. A larger repeat or a further search may find a weaker cut. Too few measurements could be compared to pass or fail our energies of oxides' boundaries. The mean error of r²SCAN was 0.83 J/m² for 2 loosely measured polycrystals, MgO and Al₂O₃ (45% of their size). Two or three ordered boundaries stood for each."}], "members": [{"member": "HfN", "note": "Few or none of the search's random starts led straight to this form, so a lower one may well exist.", "r²SCAN": 0.61}, {"member": "MgO", "note": "Few or none of the search's random starts led straight to this form, so a lower one may well exist.", "r²SCAN": 0.32}, {"member": "TaC", "note": "With all its atoms free, an earlier cleaved cell's thin grains or its second boundary changed. So the half of this one around that boundary was held, which can leave the work a few per cent high.", "r²SCAN": 0.23}, {"member": "TiC", "r²SCAN": 0.22}, {"member": "TiN", "r²SCAN": 0.34}, {"member": "ZrN", "r²SCAN": 0.42}]}]}